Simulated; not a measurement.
{"formula": "Ag4MnSe4", "space_group": "I-42m", "property": "electric field gradients and quadrupole couplings", "method": {"name": "r²SCAN", "program": "dft", "known_error": "In our tests on 74 crystals, none a known magnet or with a U, 83 quadrupole couplings lay typically 10% from the measured ones, but small ones can be far off, and in four salts with nearly degenerate d orbitals Fe's Mössbauer splittings were mostly 1.6 to 3 times too large."}, "notes": ["The gradients are for atoms at rest. Vzz is the tensor's principal value of largest size. A coupling is the size of eQVzz/h, for the isotope's tabulated quadrupole moment Q (Stone, IAEA, INDC(NDS)-0833, 2021). A site's number counts its element's sites in the structure's order.", "The gradients are those of the magnetic state, whose order, uneven filling of the orbitals or slight distortion can give a site a gradient or an asymmetry that the structure's symmetry forbids. Where it makes a site's atoms differ, the largest is given. An NQR line leaves out the hyperfine field of that order, which would split it.", "The remaining notes are on the crystal's structure and ground state.", "r²SCAN can give a metal moments that are too large, or that the real one lacks, and can choose the wrong order."], "caution": "Some of these results are doubtful; see the notes after them.", "values": {"sites": {"Ag1": {"Vzz_1e21_V_per_m2": 3.22, "asymmetry": 1.0}, "Ag2": {"Vzz_1e21_V_per_m2": -8.57, "asymmetry": 0.16}, "Mn": {"Vzz_1e21_V_per_m2": -0.93, "asymmetry": 0.0, "Vzz_axis": "along c", "isotope": "55Mn", "quadrupole_coupling_size_MHz": 7.39, "highest_NQR_line_MHz": 2.22}, "Se": {"Vzz_1e21_V_per_m2": 5.13, "asymmetry": 0.09}}}, "structure": {"cell": {"a": 6.076, "c": 10.967}, "sites": [["Ag", "4c", 0, 0.5, 0], ["Ag", "4e", 0, 0, 0.369], ["Mn", "2a", 0, 0, 0], ["Se", "8i", 0.2037, 0.2037, 0.1477]], "relaxed_in": "r²SCAN", "starting_structure": "a calculated one from the Alexandria database"}, "ground_state": {"method": "r²SCAN", "program": "dft", "energy_above_hull_meV_per_atom": 82, "magnetic_order": "ferromagnetic"}, "notes_on_the_results": {"notes": ["By Löwdin's projections, Mn's d orbitals hold 5.53 electrons, and dxy + dx²−y² − (dxz + dyz)/2 − dz² is +0.05, with z along the axis of Vzz. These counts move charge from anions to cations, so they compare only between sites with like neighbours, and to about 0.03 electron. A positive imbalance makes Vzz more positive, but uneven p orbitals, which aren't counted, often outweigh it.", "At Ag1, Ag2 and Se, a coarser mesh of k-points may change the gradient by up to a quarter, or by 0.04 × 10²¹ V/m² where it is small.", "Where the asymmetry is near 1, Vzz's sign and axis say little."]}, "run_times": {"this_property": ["r²SCAN single point with electric field gradients, 2 runs (9 atoms, spin-polarised): 99 s (972 k-points) and 1.8 min (2,025 k-points) on 16 vCPUs (AMD EPYC).", "r²SCAN single point (9 atoms, 432 k-points, spin-polarised): 2.5 min on 4 vCPUs (AMD EPYC).", "Together these used 65 vCPU-minutes."]}}